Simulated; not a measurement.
{"formula": "La2Ni6GaSi", "space_group": "C2/m", "property": "Bader charges", "method": {"name": "r²SCAN, with Bader's analysis of the density", "program": "our DFT code", "known_error": "In our tests on over 100 crystals, our DFT code's and VASP's mean charges of an element differed by 0.01 e in the median, and by about 0.3 e at most, in perchlorates, where our DFT code's match a calculation with all the electrons."}, "notes": ["Sites are numbered by element in the order of the structure's list, and are given only where an element's atoms differ by 0.05 e or more.", "A Bader charge is not an oxidation state: in a salt it's usually smaller, and in an alloy it also counts how the atoms share the space.", "Our own script averages the atoms' charges, and gives any maximum of the density on a bond between two like atoms of a non-metal or metalloid to those atoms.", "Electrons between the atoms, as in an electride, count as an atom's unless the density has a maximum there."], "values": {"mean_charges_e": {"La": 1.51, "Ni": -0.49, "Ga": -0.11, "Si": 0.01}, "charges_of_unlike_sites_e": {"Ni1": -0.38, "Ni2": -0.54}, "mean_basin_volumes_Å3": {"La": 21.7, "Ni": 14.9, "Ga": 16.9, "Si": 15.6}}, "structure": {"cell": {"a": 11.266, "b": 4.991, "c": 7.838, "beta": 131.35}, "sites": [["La", "4i", 0.2472, 0, 0.7963], ["Ni", "4i", 0.2506, 0, 0.4055], ["Ni", "8j", 0.026, 0.25, 0.2828], ["Ga", "2a", 0, 0, 0], ["Si", "2d", 0, 0.5, 0.5]], "relaxed_in": "r²SCAN", "starting_structure": "a calculated one from the Alexandria database"}, "ground_state": {"method": "r²SCAN", "program": "our DFT code", "energy_above_hull_meV_per_atom": 67, "magnetic_order": "none"}, "run_times": {"this_property": ["Our DFT code, r²SCAN single point with Bader charges (10 atoms, 560 k-points): 21 s on 16 vCPUs (AMD EPYC)."]}}